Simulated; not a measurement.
{"formula": "Zr6SnO2F22", "space_group": "P6_3mc", "property": "electric field gradients and quadrupole couplings", "method": {"name": "r²SCAN", "program": "dft", "known_error": "In our tests on 74 crystals, 83 quadrupole couplings of various elements lay typically 10% from the measured ones, and within 25% four times in five, though small ones can be far off."}, "notes": ["The gradients are for atoms at rest. Vzz is the tensor's principal value of largest size. A coupling is the size of eQVzz/h, for the isotope's tabulated quadrupole moment Q (Stone, IAEA, INDC(NDS)-0833, 2021). A site's number counts its element's sites in the structure's order.", "Spin–orbit coupling is left out, which can move the gradients at and beside Sn. In our tests it moved some heavy elements' by next to nothing, and Bi's in Bi₂Se₃ by over half.", "The remaining notes are on the crystal's structure and ground state.", "The gap of a halide in r²SCAN is typically 25 to 35% too narrow, by our tests."], "values": {"sites": {"Zr1": {"Vzz_1e21_V_per_m2": -5.23, "asymmetry": 0.5, "isotope": "91Zr", "quadrupole_coupling_size_MHz": 22.3, "highest_NQR_line_MHz": 6.39}, "Zr2": {"Vzz_1e21_V_per_m2": -6.45, "asymmetry": 0.62, "isotope": "91Zr", "quadrupole_coupling_size_MHz": 27.5, "highest_NQR_line_MHz": 7.74}, "Sn": {"Vzz_1e21_V_per_m2": -1.61, "asymmetry": 0.0}, "O1": {"Vzz_1e21_V_per_m2": 0.088, "asymmetry": 0.0, "Vzz_axis": "along c", "isotope": "17O", "quadrupole_coupling_size_MHz": 0.055, "highest_NQR_line_MHz": 0.016}, "O2": {"Vzz_1e21_V_per_m2": -2.53, "asymmetry": 0.0, "Vzz_axis": "along c", "isotope": "17O", "quadrupole_coupling_size_MHz": 1.56, "highest_NQR_line_MHz": 0.469}, "F1": {"Vzz_1e21_V_per_m2": -3.0, "asymmetry": 0.0}, "F2": {"Vzz_1e21_V_per_m2": 8.88, "asymmetry": 0.55}, "F3": {"Vzz_1e21_V_per_m2": 7.59, "asymmetry": 0.37}, "F4": {"Vzz_1e21_V_per_m2": 10.1, "asymmetry": 0.28}, "F5": {"Vzz_1e21_V_per_m2": -7.79, "asymmetry": 0.49}, "F6": {"Vzz_1e21_V_per_m2": -6.92, "asymmetry": 0.37}, "F7": {"Vzz_1e21_V_per_m2": 10.5, "asymmetry": 0.12}}}, "structure": {"cell": {"a": 7.523, "c": 15.047}, "sites": [["Zr", "6c", 0.1717, 0.8283, 0], ["Zr", "6c", 0.18, 0.82, 0.2771], ["Sn", "2b", "1/3", "2/3", 0.6166], ["O", "2b", "1/3", "2/3", 0.3075], ["O", "2b", "1/3", "2/3", 0.9838], ["F", "2a", 0, 0, 0.4331], ["F", "6c", 0.1131, 0.8869, 0.7454], ["F", "6c", 0.1231, 0.8769, 0.5527], ["F", "6c", 0.1967, 0.8033, 0.1388], ["F", "6c", 0.4873, 0.5127, 0.5362], ["F", "6c", 0.4969, 0.5031, 0.7408], ["F", "12d", 0.0021, 0.3308, 0.3903]], "relaxed_in": "r²SCAN", "starting_structure": "a guess, made by putting other elements into another crystal's structure, and relaxing or resizing it with learned potentials"}, "ground_state": {"method": "r²SCAN", "program": "dft", "energy_above_hull_meV_per_atom": 0, "magnetic_order": "none"}, "notes_on_the_results": {"notes": ["By Löwdin's projections, O1's p orbital along the axis of Vzz holds 1.67 electrons, and the two across it 1.64 each on average; O2's p orbital along the axis of Vzz holds 1.71 electrons, and the two across it 1.63 each on average. These counts move charge from anions to cations, so they compare only between sites with like neighbours, and to about 0.03 electron. In our tests an imbalance of under 0.2 electron followed the gradient poorly."]}, "run_times": {"this_property": ["r²SCAN single point with electric field gradients (62 atoms, 75 k-points): 17 s on 16 vCPUs (AMD EPYC).", "r²SCAN single point (62 atoms, 75 k-points): 31 s on 16 vCPUs (AMD EPYC).", "Together these used 13 vCPU-minutes."]}}